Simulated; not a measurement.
{"formula": "Fe2RhPt2", "space_group": "C2/m", "property": "magnetic moments under pressure", "method": {"name": "r²SCAN, from cells of slightly less and more volume with the shape and atoms relaxed, at 0 K", "program": "dft", "known_error": "In our tests of r²SCAN on three strongly magnetic metals, the net moment's fall with pressure was within 12% of the measured one in two of them, but three times too small in YFe₂, and in 29 crystals whose d ln m/d ln V was 1 or more, another meta-GGA found no magnetic order in half, and typically differed by a factor of two in the rest."}, "notes": ["The values leave out spin–orbit coupling.", "The remaining notes are on the crystal's structure and ground state.", "r²SCAN puts the magnetic metals Cr, Fe and Co too low in energy beside many of their compounds, so one that has been made can seem unstable, most of all where that element is among its competing phases.", "The magnetic orders were compared without spin–orbit coupling, which is strong on Rh, and can change which is lowest.", "r²SCAN can give a metal moments that are too large, or that the real one lacks, and can choose the wrong order."], "structure": {"cell": {"a": 8.324, "b": 3.894, "c": 5.772, "beta": 131.4}, "sites": [["Fe", "4i", 0.4121, 0, 0.2122], ["Rh", "2a", 0, 0, 0], ["Pt", "4i", 0.2045, 0, 0.6201]], "relaxed_in": "r²SCAN", "starting_structure": "a calculated one from the Alexandria database"}, "values": {"log_moment_slope_with_log_volume": 0.39, "hydrostatic_bulk_modulus_GPa": 222}, "ground_state": {"method": "r²SCAN", "program": "dft", "energy_above_hull_meV_per_atom": 46, "magnetic_order": "ferromagnetic"}, "notes_on_the_results": {"notes": ["With 2% less and more volume (steps of 0.02 in ln V), and the shape and atoms relaxed, in the same magnetic order, the pressure changes by +4.67 and −4.22 GPa, which is a bulk modulus of 222 GPa. Each 1% of volume changes a by 0.32%, b by 0.33% and c by 0.29%, and the angles too.", "The integral of the spin density's size, which is 1.76 μB per atom, changes by −0.78% when squeezed and by +0.77% when stretched, so d ln m/d ln V is 0.39. The net moment changes by −0.049 and +0.049 μB per formula unit."]}, "run_times": {"this_property": ["r²SCAN relaxation in a fixed cell, 9 runs (5 atoms, 1,296 k-points, spin-polarised): from 17 s (1 step) to 61 s (3 steps) on 16 vCPUs, summing to 4.1 min."]}}